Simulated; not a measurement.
{"formula": "C26H36N4O6", "space_group": "P-1", "property": "effective masses", "method": {"name": "r²SCAN+rVV10 without spin–orbit coupling or phonons, as the bare bands' conductivity masses, averaged over each edge's carriers at 300 K", "program": "The DFT code and BoltzTraP2 26.3.1"}, "notes": ["A carrier's mass is the harmonic mean over directions.", "The distance to the next band is the least at one k-point, among the states within 0.1 eV of the edge.", "A density-of-states mass gives the effective density of states at 300 K, and can lie under the conductivity mass where a band isn't parabolic.", "Values are capped at 50 mₑ. A heavier mass is only rough, and the interpolation's noise can make it far too light.", "Coordinates of k are in the reciprocal axes of the conventional cell.", "The remaining notes are on the crystal's structure and ground state.", "In a crystal of molecules, the gap in r²SCAN+rVV10 was typically 35 to 45% narrower than by G₀W₀ in our tests."], "caution": "Some of these results are doubtful; see the notes after them.", "values": {"electron_mass_mₑ": 5.7, "electron_masses_by_direction_mₑ": {"along a": 2.1, "at 8° from the normal to the ac plane": 25, "at 13° from c": "over 50"}, "electron_density_of_states_mass_mₑ": 5.3, "effective_density_of_conduction_states_at_300_K_per_cm3": 3.1e+20, "conduction_bottom_at": "Γ", "distance_to_the_next_conduction_band_eV": 0.15, "hole_mass_mₑ": 21, "hole_masses_by_direction_mₑ": {"at 13° from a": 13, "at 6° from the normal to the ab plane": 19, "at 2° from [1−10]": "over 50"}, "hole_density_of_states_mass_mₑ": 12, "effective_density_of_valence_states_at_300_K_per_cm3": 1.1e+21, "valence_top_at": "zone-boundary point k = (0.5, 0, 0.5)", "distance_to_the_next_valence_band_eV": 0.01}, "structure": {"cell": {"a": 5.116, "b": 11.088, "c": 11.567, "alpha": 69.81, "beta": 79.05, "gamma": 77.31}, "sites": [["C", "2i", 0.014, 0.351, 0.2495], ["C", "2i", 0.0253, 0.9495, 0.176], ["C", "2i", 0.0407, 0.7206, 0.6266], ["C", "2i", 0.087, 0.0161, 0.0373], ["C", "2i", 0.1264, 0.6605, 0.8367], ["C", "2i", 0.2015, 0.9798, 0.2508], ["C", "2i", 0.2382, 0.7996, 0.5925], ["C", "2i", 0.3268, 0.8735, 0.4614], ["C", "2i", 0.368, 0.8051, 0.6856], ["C", "2i", 0.4332, 0.3459, 0.7922], ["C", "2i", 0.4344, 0.454, 0.5585], ["C", "2i", 0.436, 0.5657, 0.327], ["C", "2i", 0.4428, 0.6648, 0.0958], ["H", "2i", 0.0536, 0.1004, 0.5852], ["H", "2i", 0.0525, 0.8435, 0.1961], ["H", "2i", 0.0662, 0.2865, 0.4428], ["H", "2i", 0.0576, 0.1219, 0.0181], ["H", "2i", 0.0913, 0.6076, 0.9349], ["H", "2i", 0.159, 0.417, 0.2186], ["H", "2i", 0.1867, 0.0196, 0.7928], ["H", "2i", 0.1721, 0.0853, 0.2329], ["H", "2i", 0.2159, 0.3803, 0.809], ["H", "2i", 0.2184, 0.4925, 0.5733], ["H", "2i", 0.2205, 0.6052, 0.3412], ["H", "2i", 0.3002, 0.9858, 0.0071], ["H", "2i", 0.4153, 0.949, 0.2236], ["H", "2i", 0.4456, 0.4707, 0.3157], ["H", "2i", 0.4574, 0.7417, 0.9189], ["H", "2i", 0.4487, 0.2474, 0.7876], ["H", "2i", 0.445, 0.3598, 0.545], ["H", "2i", 0.5183, 0.8678, 0.6617], ["O", "2i", 0.2611, 0.6067, 0.1016], ["O", "2i", 0.4375, 0.1059, 0.571], ["O", "2i", 0.4508, 0.2578, 0.0096], ["N", "2i", 0.1409, 0.9127, 0.3827], ["N", "2i", 0.3123, 0.7382, 0.8051]], "relaxed_in": "r²SCAN+rVV10", "starting_structure": "a measured one from the Crystallography Open Database"}, "ground_state": {"method": "r²SCAN+rVV10", "program": "dft", "energy_above_hull_meV_per_atom": 127, "magnetic_order": "none"}, "notes_on_the_results": {"notes": ["Electrons, whose edge lies at Γ: 2.12 mₑ along a, 25.4 at 8° from the normal to the ac plane and 82 at 13° from c, with a harmonic mean of 5.73. Their density-of-states mass, with all bands and valleys, is 5.32 mₑ. At the edge's own wavevector, the next band lies 0.22 eV higher. Among the states within 0.1 eV of the edge, that vertical distance falls to about 0.15 eV.", "Holes, whose edge lies at the zone-boundary point k = (0.5, 0, 0.5): 12.7 mₑ at 13° from a, 19.2 at 6° from the normal to the ab plane and 75 at 2° from [1−10], with a harmonic mean of 20.8. Their density-of-states mass, with all bands and valleys, is 12.5 mₑ. At the edge's own wavevector, the next band lies 0.08 eV lower. Among the states within 0.1 eV of the edge, that vertical distance falls to about 0.01 eV.", "HSE06 puts the valence top at zone-boundary point k = (0, 0.5, 0.5), so the holes' masses may differ from these.", "The remaining notes are on the crystal's structure and ground state.", "Its volume ends 7% smaller than in the measured structure from which it began. The calculation leaves out thermal and zero-point expansion."], "on_the_method": {"known_error": "We have no test on crystals of molecules or on bands as narrow as its electrons' and holes', whose masses depend strongly on the functional, and whose real carriers often hop as small polarons."}}, "run_times": {"this_property": ["r²SCAN+rVV10 single point with band energies, 5 runs (72 atoms, 16 k-points): from 14 s (bands at 50 k-points) to 94 s (bands at 298 k-points) on 16 vCPUs, summing to 3.4 min.", "BoltzTraP2, band interpolation and Boltzmann transport (72 atoms, 8 bands, 328 irreducible k-points): 5 s on 4 vCPUs (AMD EPYC).", "Together these used 54 vCPU-minutes."]}}